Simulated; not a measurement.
{"formula": "KYbP2O7", "space_group": "P2_1/c", "property": "electric field gradients and quadrupole couplings", "method": {"name": "r²SCAN", "program": "dft", "known_error": "In our tests on 74 crystals, none a known magnet or with a U, 83 quadrupole couplings lay typically 10% from the measured ones, but small ones can be far off, and in four salts with nearly degenerate d orbitals Fe's Mössbauer splittings were mostly 1.6 to 3 times too large."}, "notes": ["The gradients are for atoms at rest. Vzz is the tensor's principal value of largest size. A coupling is the size of eQVzz/h, for the isotope's tabulated quadrupole moment Q (Stone, IAEA, INDC(NDS)-0833, 2021). A site's number counts its element's sites in the structure's order.", "Spin–orbit coupling is left out, which can move the gradients at and beside Yb. In our tests it moved some heavy elements' by next to nothing, and Bi's in Bi₂Se₃ by over half.", "The gradients are those of the magnetic state, whose order, uneven filling of the orbitals or slight distortion can give a site a gradient or an asymmetry that the structure's symmetry forbids. Where it makes a site's atoms differ, the largest is given. An NQR line leaves out the hyperfine field of that order, which would split it.", "The remaining notes are on the crystal's structure and ground state.", "r²SCAN binds trivalent Yb too weakly, by about 0.6 eV for each Yb atom beyond its usual error, and divalent YbCl₂ by 0.4, in our tests against measurement. It also puts Yb's filled 4f levels too high, which narrows the gap of a compound of divalent Yb or closes it.", "Beside the open 4f shell of trivalent Ce, Eu or Yb, the gap in r²SCAN usually opens at the 4f levels, and was 4 to 8 times too narrow in our tests on five oxides.", "With spin–orbit coupling a gap in r²SCAN is usually too narrow, so it needn't be nearer the real one than the gap without.", "r²SCAN can choose the wrong magnetic order, or give one to a crystal that really has none."], "caution": "The crystal's structure or ground state is in some doubt; see the notes after the results.", "structure": {"cell": {"a": 7.543, "b": 10.844, "c": 8.601, "beta": 107.43}, "sites": [["K", "4e", 0.1715, 0.1792, 0.0686], ["Yb", "4e", 0.2323, 0.5951, 0.2532], ["P", "4e", 0.131, 0.6028, 0.8139], ["P", "4e", 0.4461, 0.6437, 0.6939], ["O", "4e", 0.0124, -0.0017, 0.2099], ["O", "4e", 0.0717, 0.7298, 0.74], ["O", "4e", 0.1344, 0.5962, 0.9893], ["O", "4e", 0.3337, 0.6132, 0.5207], ["O", "4e", 0.3404, 0.5775, 0.8104], ["O", "4e", 0.3612, 0.087, 0.7572], ["O", "4e", 0.4581, 0.7197, 0.2358]], "relaxed_in": "r²SCAN", "starting_structure": "a measured one from the Crystallography Open Database"}, "values": {"sites": {"K": {"Vzz_1e21_V_per_m2": -1.36, "asymmetry": 0.75, "Vzz_axis": "at 78° to its shortest bond (to O)", "isotope": "39K", "quadrupole_coupling_size_MHz": 1.98, "highest_NQR_line_MHz": 1.08}, "Yb": {"Vzz_1e21_V_per_m2": null}, "P1": {"Vzz_1e21_V_per_m2": 5.12, "asymmetry": 0.13}, "P2": {"Vzz_1e21_V_per_m2": 5.6, "asymmetry": 0.08}, "O1": {"Vzz_1e21_V_per_m2": 8.34, "asymmetry": 0.12, "isotope": "17O", "quadrupole_coupling_size_MHz": 5.16, "highest_NQR_line_MHz": 1.54}, "O2": {"Vzz_1e21_V_per_m2": 8.35, "asymmetry": 0.24, "isotope": "17O", "quadrupole_coupling_size_MHz": 5.17, "highest_NQR_line_MHz": 1.53}, "O3": {"Vzz_1e21_V_per_m2": 8.65, "asymmetry": 0.26, "isotope": "17O", "quadrupole_coupling_size_MHz": 5.35, "highest_NQR_line_MHz": 1.58}, "O4": {"Vzz_1e21_V_per_m2": 8.75, "asymmetry": 0.05, "isotope": "17O", "quadrupole_coupling_size_MHz": 5.41, "highest_NQR_line_MHz": 1.62}, "O5": {"Vzz_1e21_V_per_m2": 12.8, "asymmetry": 0.52, "isotope": "17O", "quadrupole_coupling_size_MHz": 7.93, "highest_NQR_line_MHz": 2.27}, "O6": {"Vzz_1e21_V_per_m2": 8.44, "asymmetry": 0.18, "isotope": "17O", "quadrupole_coupling_size_MHz": 5.22, "highest_NQR_line_MHz": 1.56}, "O7": {"Vzz_1e21_V_per_m2": 8.6, "asymmetry": 0.23, "isotope": "17O", "quadrupole_coupling_size_MHz": 5.32, "highest_NQR_line_MHz": 1.58}}}, "ground_state": {"method": "r²SCAN", "program": "dft", "energy_above_hull_meV_per_atom": 0, "magnetic_order": "ferromagnetic", "kind_of_order_is_decided_in_this_method": false}, "notes_on_the_results": {"notes": ["In 10²¹ V/m², Vzz comes out as +9.48 (asymmetry 0.78) at Yb. That isn't given as a value, since the f shell may be partly filled, and this calculation can't be relied on for which of its orbitals are filled.", "The remaining notes are on the crystal's structure and ground state.", "The magnetic order is undecided, since the lowest states are too close to rank with confidence.", "The gap depends on the order: in r²SCAN and on the same k-points, another state, with opposed spins and no net moment, has a gap that is 0.07 eV wider.", "The ground state's band edges weren't searched for again with spin–orbit coupling, so its gap with that may be too wide."]}, "run_times": {"this_property": ["r²SCAN single point with electric field gradients (44 atoms, 60 k-points, spin-polarised): 5.1 min on 16 vCPUs (AMD EPYC)."]}}